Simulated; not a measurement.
{"formula": "Ag2PbP2O7", "space_group": "P-1", "property": "orbital make-up of the electronic states", "method": {"name": "r²SCAN, with Löwdin's projections of the states", "program": "our DFT code", "known_error": "In our tests on 61 crystals, our DFT code and VASP agreed within 0.05 eV on a centre and 1 point on a share nine times in ten, but another choice of orbitals often changes a share by 10 to 60% of itself, and typically moves a centre by 0.1 eV, or by 0.3 for an early metal's d and 0.7 for a metal's p."}, "notes": ["Our DFT code projects the states on free atoms' orbitals, made orthogonal by Löwdin's method, and our own script averages over energy, so counts and shares are approximate.", "A shell's centre is the mean energy of the middle 80% of its filled states, over all its element's atoms, and its marks are the means around their 10% and 90% points. Its count includes its share of the bonds, so a formally empty shell has one too.", "What a shell has below the lowest energy that is counted, as in the 2s bands of N, O and F, is left out, so its count can be short.", "Energies are from the valence-band top, and states are counted down to −12 eV, or −17 for Pb 6s. A shell may have gaps between its marks, so its centre is a mean and needn't be a level. Weight in a distant band can pull a mark far out, and the centre too.", "The shares of the highest filled and the lowest empty state are means over any states that are degenerate with them. Those within 0.3 eV can differ, since a flatter band nearby can outweigh that state.", "These states are calculated without spin–orbit coupling, which would split Pb 6p.", "The remaining notes are on the crystal's structure and ground state.", "r²SCAN puts Cu's and Ag's filled d levels too high, so such a compound's gap is typically 0.8 to 1.5 eV too narrow, and can close."], "caution": "Some of these results are doubtful; see the notes after them.", "structure": {"cell": {"a": 5.333, "b": 6.976, "c": 10.257, "alpha": 106.1, "beta": 91.84, "gamma": 112.56}, "sites": [["Ag", "2i", 0.0915, 0.2752, 0.0301], ["Ag", "2i", 0.3246, 0.5717, 0.8191], ["Pb", "2i", 0.1455, 0.1395, 0.3696], ["P", "2i", 0.2791, 0.6623, 0.3626], ["P", "2i", 0.5068, 0.8858, 0.1645], ["O", "2i", 0.0308, 0.7131, 0.3392], ["O", "2i", 0.2366, 0.431, 0.274], ["O", "2i", 0.1956, 0.0307, 0.8602], ["O", "2i", 0.3124, 0.6776, 0.0548], ["O", "2i", 0.3827, 0.7087, 0.5112], ["O", "2i", 0.3986, 0.0647, 0.1944], ["O", "2i", 0.473, 0.1743, 0.6944]], "relaxed_in": "r²SCAN", "starting_structure": "a measured one from the Crystallography Open Database"}, "values": {"filled_shells": {"Ag 4d": {"electrons_per_atom": 9.9, "centre_eV": -1.29, "lower_mark_eV": -3.0, "upper_mark_eV": -0.3}, "Pb 6s": {"electrons_per_atom": 1.9, "centre_eV": -5.47, "lower_mark_eV": -8.5, "upper_mark_eV": -1.1}, "Pb 6p": {"electrons_per_atom": 0.9, "centre_eV": -4.07, "lower_mark_eV": -7.1, "upper_mark_eV": -1.3}, "P 3p": {"electrons_per_atom": 1.1, "centre_eV": -5.89, "lower_mark_eV": -9.4, "upper_mark_eV": -2.8}, "O 2p": {"electrons_per_atom": 5.0, "centre_eV": -3.66, "lower_mark_eV": -7.2, "upper_mark_eV": -1.0}}, "shares_within_0.3_eV_of_the_valence_band_top_percent": {"Ag 4d": 58, "O 2p": 38, "Pb 6s": 1, "the rest": 2}, "shares_within_0.3_eV_of_the_conduction_band_bottom_percent": {"O 2p": 12, "Pb 6p": 6, "Ag 4d": 3, "Pb 6s": 1, "the rest": 77}, "shares_of_the_highest_filled_state_percent": {"Ag 4d": 53, "O 2p": 44, "Pb 6s": 2, "the rest": 2}, "shares_of_the_lowest_empty_state_percent": {"O 2p": 12, "Pb 6p": 7, "Ag 4d": 3, "Pb 6s": 1, "the rest": 77}}, "ground_state": {"method": "r²SCAN", "program": "our DFT code", "energy_above_hull_meV_per_atom": 4, "magnetic_order": "none"}, "notes_on_the_results": {"notes": ["The rest of the states lies in shells that aren't named, such as most elements' outer s, or in no orbital, as between the atoms. At the conduction-band bottom it is so large that the named shells are a poor description. Most metals' empty p shells aren't projected on, so their neighbours' counts and shares take in part of that weight."]}, "run_times": {"this_property": ["Our DFT code, r²SCAN single point with density of states (24 atoms, 60 k-points, 648-point k-mesh for the density of states): 75 s on 16 vCPUs (AMD EPYC)."]}}